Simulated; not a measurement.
{"formula": "Zr2Cu4Zn5", "space_group": "Fmmm", "property": "electric field gradients and quadrupole couplings", "method": {"name": "r²SCAN", "program": "dft", "known_error": "In our tests on 74 crystals, 83 quadrupole couplings of various elements lay typically 10% from the measured ones, and within 25% four times in five, though small ones can be far off."}, "notes": ["The gradients are for atoms at rest. Vzz is the tensor's principal value of largest size. A coupling is the size of eQVzz/h, for the isotope's tabulated quadrupole moment Q (Stone, IAEA, INDC(NDS)-0833, 2021). A site's number counts its element's sites in the structure's order."], "caution": "Some of these results are doubtful; see the notes after them.", "values": {"sites": {"Zr": {"Vzz_1e21_V_per_m2": 7.18, "asymmetry": 0.01, "isotope": "91Zr", "quadrupole_coupling_size_MHz": 30.6, "highest_NQR_line_MHz": 9.17}, "Cu": {"Vzz_1e21_V_per_m2": -2.12, "asymmetry": 0.48, "Vzz_axis": "towards a neighbouring Zn", "isotope": "63Cu", "quadrupole_coupling_size_MHz": 11.3, "highest_NQR_line_MHz": 5.85}, "Zn1": {"Vzz_1e21_V_per_m2": -1.41, "asymmetry": 0.06, "isotope": "67Zn", "quadrupole_coupling_size_MHz": 4.15, "highest_NQR_line_MHz": 1.24}, "Zn2": {"Vzz_1e21_V_per_m2": -1.19, "asymmetry": 0.96, "isotope": "67Zn", "quadrupole_coupling_size_MHz": 3.5, "highest_NQR_line_MHz": 0.933}, "Zn3": {"Vzz_1e21_V_per_m2": 7.48, "asymmetry": 0.62, "isotope": "67Zn", "quadrupole_coupling_size_MHz": 22.1, "highest_NQR_line_MHz": 6.21}}}, "structure": {"cell": {"a": 5.002, "b": 8.282, "c": 16.143}, "sites": [["Zr", "8i", 0, 0, 0.3867], ["Cu", "16m", 0, 0.158, 0.1309], ["Zn", "4a", 0, 0, 0], ["Zn", "8e", 0.25, 0.25, 0], ["Zn", "8f", 0.25, 0.25, 0.25]], "relaxed_in": "r²SCAN", "starting_structure": "a calculated one from the Alexandria database"}, "ground_state": {"method": "r²SCAN", "program": "dft", "energy_above_hull_meV_per_atom": 78, "magnetic_order": "none"}, "notes_on_the_results": {"notes": ["By Löwdin's projections, Cu's d orbitals hold 9.74 electrons, and dxy + dx²−y² − (dxz + dyz)/2 − dz² is −0.01, with z along the axis of Vzz. These counts move charge from anions to cations, so they compare only between sites with like neighbours, and to about 0.03 electron. A positive imbalance makes Vzz more positive, but uneven p orbitals, which aren't counted, often outweigh it.", "At Zr, Zn1, Zn2 and Zn3, a coarser mesh of k-points may change the gradient by up to a quarter, or by 0.04 × 10²¹ V/m² where it is small.", "Where the asymmetry is near 1, Vzz's sign and axis say little."]}, "run_times": {"this_property": ["r²SCAN single point with electric field gradients, 2 runs (11 atoms): 11 s (600 k-points) and 29 s (1,200 k-points) on 16 vCPUs (Intel Xeon).", "r²SCAN single point (11 atoms, 600 k-points): 27 s on 16 vCPUs (Intel Xeon).", "Together these used 18 vCPU-minutes."]}}